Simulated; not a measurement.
{"step": "O2* → 2 O*", "face": "Cu(111)", "about": "Part of a network of reactions for the thermal atomic layer deposition of Cu on itself. The slab was cut from the crystal at rev-vdW-DF2's lattice (a = 3.608 Å), and is 6.2 Å thick, with its lowest 50% of atoms held. In rev-vdW-DF2's tests of this slab with Cl, CO and an adatom, a finer k-mesh than the energies' moved an energy of adsorption by up to 0.02 eV (1.4%), a wider cell (where the site was the same) by 0.03 eV (2.2%), and more held layers by 0.04 eV (3.0%), where the percentages are of those energies' mean size.", "method": "Plane-wave PAW DFT in our DFT code. rev-vdW-DF2 made the structures and vibrations, from starts that learned potentials proposed, and r²SCAN+rVV10, optB88-vdW and RPBE are single points on those structures. optB88-vdW is close kin to rev-vdW-DF2, so their agreement shows little, and RPBE has no dispersion, so it binds large fragments too weakly. A star marks what is adsorbed. Each fragment is alone in its cell on a clean face, where a film that grows is crowded and rough. Energies are electronic, with no zero-point energy unless they say so. The slab is Cu64, with its lowest 32 atoms held, in a cell of 0.90 nm² by 20 Å, with a dipole correction. Its k-mesh is 2×2 shifted for structures and 4×4 shifted for energies, which are extrapolated from a Gaussian smearing of 0.2 eV. Each energy had a search for lower electronic states. rev-vdW-DF2's also tested for a magnet, and the other methods have spin only where it found one. Wavenumbers are with the slab held still, so by the reduced mass the stretch of a bond to one of its atoms is too low, by up to about half where that atom is much the lighter. Reactants and products are each at their lowest found, and apart, from runs that aren't among those timed here. For a metal complex that any cycle doses, a whole silane, H2, O2, O3 and N2O, that is only among the forms in which it lands from the gas. Free molecules and solids were relaxed in rev-vdW-DF2 too, in cells and meshes of their own, and each method has one cutoff for them and the slab. Atoms count as bonded within 1.22 times the sum of their covalent radii plus 0.1 Å, and hollows of different stacking aren't told apart.", "search": "The learned potential PET-MAD began 18 scans and 40 guesses with the bonds half made, and refined the lowest, which it also tried at 24 other places. Another learned potential climbed from 32 copies of the lowest tops. DFT tried 3 of the lowest paths, and a lower one may exist. Moves between sites and conformers are taken to be faster than the step. One calculator jumped between all these structures, which is the likely cause of any warning on its trajectory's energy.", "known_errors": ["Against 15 barriers of small molecules on Ru, Rh, Ir and NiAl, derived from measurements (three are those of functionals that match molecular beams, one of them RPBE), the mean absolute error was 0.41 eV (46% of the mean size) in rev-vdW-DF2, 0.50 (55%) in r²SCAN+rVV10, 0.35 (39%) in optB88-vdW and 0.16 (18%) in RPBE. On average rev-vdW-DF2 put the 7 from the gas 0.56 eV (77%) too low, the 5 splittings on the surface 0.29 eV (31%) too low and the 3 recombinations 0.28 eV (22%) too high. In rev-vdW-DF2, 29 differences between them of over 0.2 eV (0.87 on average) were 58% off, and 86% had the right sign. So rev-vdW-DF2 missed our pass mark (0.2 eV and 25%, with differences under 50% off and 85% right in sign). RPBE met it. Trends between faces are barely tested. No measured case had a halogen, a precursor or a large ligand, or was on Mo or a silicide.", "A random 162 steps were searched again on PET-MAD alone, about three times as hard and from another seed. In rev-vdW-DF2 its top was over 0.1 eV lower (about 14% of a typical barrier) in 24, and that much higher in 11. Only 10 of the lower ones were converged saddles that lead to the products, and those were at most 0.5 eV lower.", "As a test of the program alone, VASP made r²SCAN+rVV10 single points on the same structures for 1099 steps of smaller fragments without spin. Its barriers differed from our DFT code's by a mean 0.004 eV (0.6% of their mean size), and by at most 0.03."], "outcome": "The top is a saddle that was converged on DFT's forces, with a negative curvature along its mode. DFT relaxations from its two sides gave the structures before and after it. Those could stop at 0.05 eV/Å, so either may be a shelf and no true minimum.", "top_above_the_reactants_eV": {"rev-vdW-DF2": 0.09, "r²SCAN+rVV10": 0.12, "optB88-vdW": 0.08, "RPBE": 0.13, "range": "0.05 eV, 48% of their mean size (0.04 eV without RPBE)"}, "top_above_the_free_molecule_eV": {"rev-vdW-DF2": -0.9, "r²SCAN+rVV10": -1.04, "optB88-vdW": -0.98, "RPBE": -0.05, "range": "0.99 eV, 133% of their mean size (0.14 eV without RPBE)", "signs": "agree"}, "reaction_energy_eV": {"rev-vdW-DF2": -2.51, "r²SCAN+rVV10": -2.81, "optB88-vdW": -2.51, "RPBE": -2.35, "range": "0.46 eV, 18% of their mean size (0.30 eV without RPBE)", "signs": "agree"}, "rates": {"about": "By transition-state theory, at kT/h over the highest in free energy of the top and the two sides, with no tunnelling, diffusion or count of equivalent paths. Where two fragments meet, a constant is per site, and is to be multiplied by both coverages. The adsorbate's atoms vibrate harmonically on a rigid slab, with imaginary modes and those under 50 cm⁻¹ raised to that, which understates the entropy of what is loosely bound.", "°C": [200, 300, 400], "forward": {"rev-vdW-DF2_zero_point_change_to_the_top_eV": -0.03, "rev-vdW-DF2_prefactor_over_the_top_at_300_°C_per_s": "9.6e+12", "log10_rate_constant_per_s": {"rev-vdW-DF2": [12.3, 12.4, 12.6], "r²SCAN+rVV10": [12.0, 12.2, 12.4], "optB88-vdW": [12.4, 12.5, 12.6], "RPBE": [11.9, 12.1, 12.3], "range": [0.5, 0.4, 0.3], "range_without_RPBE": [0.4, 0.3, 0.2]}}, "backward": {"rev-vdW-DF2_zero_point_change_to_the_top_eV": -0.06, "rev-vdW-DF2_prefactor_over_the_top_at_300_°C_per_s": "3.7e+13", "log10_rate_constant_per_s": {"rev-vdW-DF2": [-13.6, -8.8, -5.4], "r²SCAN+rVV10": [-17.1, -11.7, -7.9], "optB88-vdW": [-13.5, -8.7, -5.3], "RPBE": [-12.4, -7.8, -4.6], "range": [4.7, 3.9, 3.3], "range_without_RPBE": [3.6, 3.0, 2.6]}}, "from_the_gas": {"about": "Of an ideal gas that is trapped at every collision, and then either leaves or takes this step, on 15 sites a nm².", "collisions_per_site_and_s_at_10_Pa": [14000.0, 13000.0, 12000.0], "log10_chance_per_collision": {"rev-vdW-DF2": [0.0, 0.0, 0.0], "r²SCAN+rVV10": [0.0, 0.0, 0.0], "optB88-vdW": [0.0, 0.0, 0.0], "RPBE": [-3.1, -3.1, -3.1], "range": [3.1, 3.1, 3.1], "range_without_RPBE": [0.0, 0.0, 0.0]}}}, "in_rev-vdW-DF2": {"apart": {"O2*": "O to 2 Cu (×2)", "O*": "O to 3 Cu"}, "along_the_path": {"before": {"eV_against_the_top_on_the_structures_mesh": -0.11, "parting_O1–O2_Å": 1.51, "bonded": "O to 2 Cu (×2)"}, "top": {"eV_against_the_top_on_the_structures_mesh": 0.0, "parting_O1–O2_Å": 1.74, "bonded": "O to 2 Cu (×2)"}, "after": {"eV_against_the_top_on_the_structures_mesh": -2.18, "parting_O1–O2_Å": 2.92, "bonded": "O to 3 Cu (×2)"}}, "at_the_top": {"bonds_to_the_slab_Å": {"O1–Cu(s)": [1.91, 1.95], "O2–Cu(s)": [1.89, 2.01]}, "bader_charge_e": -1.23, "bader_charges_e": {"O1": -0.6, "O2": -0.63}, "work_function_eV": {"clean": 5.02, "with_it": 5.47}, "d_band_centre_of_the_bonded_atoms_when_clean_eV": -2.44, "largest_move_of_a_slab_atom_Å": 0.2, "wavenumbers_cm-1": "422i 82 268 301 397 427", "structure_Å": "O1 0.00 0.00 1.45; O2 0.90 -1.48 1.36; Cu(s) -0.88 -0.88 0.00; Cu(s) 0.62 1.31 0.15; Cu(s) 0.56 -3.04 0.13; Cu(s) 2.05 -0.85 -0.01"}}, "run_times": ["a search for a fragment's poses with the learned potential PET-MAD (66 atoms): 207 s on 16 vCPUs (AMD EPYC).", "a search for a step's saddles with the learned potential PET-MAD (66 atoms): 499 s on 16 vCPUs (Intel Xeon).", "rev-vdW-DF2 search for a saddle and its ends in our DFT code, with the learned potential PET-MAD choosing the steps, 2 runs (66 atoms): 398 to 1,386 s each on 16 vCPUs (AMD EPYC, Intel Xeon).", "rev-vdW-DF2 relaxation of a slab in our DFT code (64 atoms): 33 s on 16 vCPUs (AMD EPYC).", "rev-vdW-DF2 single point on a slab in our DFT code, with a search for lower electronic states, 3 runs (64 to 66 atoms): 17 to 555 s each on 16 vCPUs (AMD EPYC, Intel Xeon).", "r²SCAN+rVV10 single point on a slab in our DFT code, with a search for lower electronic states, 2 runs (64 to 66 atoms): 232 to 393 s each on 16 vCPUs (Intel Xeon).", "optB88-vdW single point on a slab in our DFT code, with a search for lower electronic states, 2 runs (64 to 66 atoms): 35 to 149 s each on 16 vCPUs (AMD EPYC, Intel Xeon).", "RPBE single point on a slab in our DFT code, with a search for lower electronic states, 2 runs (64 to 66 atoms): 31 to 79 s each on 16 vCPUs (AMD EPYC, Intel Xeon).", "searches for saddles and their ends with a learned potential, and not DFT (66 atoms): 11 s on one shared H100.", "rev-vdW-DF2 force constants of an adsorbate by finite differences in our DFT code (66 atoms): 158 s on 16 vCPUs (Intel Xeon)."]}